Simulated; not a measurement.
{"formula": "TiMn12", "space_group": "P-4m2", "property": "orbital make-up of the electronic states", "method": {"name": "r²SCAN, with Löwdin's projections of the states", "program": "our DFT code", "known_error": "In our tests on 61 crystals, our DFT code and VASP agreed within 0.05 eV on a centre and 1 point on a share nine times in ten, but another choice of orbitals often changes a share by 10 to 60% of itself, and typically moves a centre by 0.1 eV, or by 0.3 for an early metal's d and 0.7 for a metal's p."}, "notes": ["Our DFT code projects the states on free atoms' orbitals, made orthogonal by Löwdin's method, and our own script averages over energy, so counts and shares are approximate.", "A shell's centre is the mean energy of the middle 80% of its filled states, over all its element's atoms, and its marks are the means around their 10% and 90% points. Its count includes its share of the bonds, so a formally empty shell has one too.", "Energies are from the Fermi level, and states are counted down to −12 eV, or −17 for Ti 3d. A shell may have gaps between its marks, so its centre is a mean and needn't be a level. Weight in a distant band can pull a mark far out, and the centre too.", "Densities of states are of both spins, and are converged to about 5%, except beside narrow peaks and in dips. Those at the Fermi level are averaged over about 0.1 eV, so beside a steep edge they take in its tail.", "The rest of the states lies in shells that aren't named, such as most elements' outer s, or in no orbital, as between the atoms. Most metals' empty p shells aren't projected on, so their neighbours' counts and shares take in part of that weight.", "The remaining notes are on the crystal's structure and ground state.", "r²SCAN can give a metal moments that are too large, or that the real one lacks, and can choose the wrong order.", "r²SCAN's large moments on Mn made several metals' volumes over 5% too large in our tests."], "structure": {"cell": {"a": 8.853, "c": 4.954}, "sites": [["Ti", "2g", 0, 0.5, 0.2426], ["Mn", "4h", 0.2464, 0.2464, 0], ["Mn", "4i", 0.2517, 0.2517, 0.5], ["Mn", "4j", 0.1511, 0, 0.715], ["Mn", "4j", 0.2952, 0, 0.2162], ["Mn", "4k", 0.2199, 0.5, 0.7229], ["Mn", "4k", 0.3468, 0.5, 0.217]], "relaxed_in": "r²SCAN", "starting_structure": "a calculated one from the Open Quantum Materials Database"}, "values": {"filled_shells": {"Ti 3d": {"electrons_per_atom": 2.9, "centre_eV": -1.15, "lower_mark_eV": -3.7, "upper_mark_eV": -0.3}, "Mn 3d": {"electrons_per_atom": 5.6, "centre_eV": -3.25, "lower_mark_eV": -4.5, "upper_mark_eV": -1.2}}, "states_at_the_fermi_level_per_eV_per_atom": 0.44, "mean_states_per_eV_per_atom_in_ranges_from_the_fermi_level": {"−1.5 to 0 eV": 0.75, "−0.3 to 0 eV": 0.5, "0 to 0.3 eV": 0.38, "0 to 1.5 eV": 1.21}, "shares_at_the_fermi_level_percent": {"Mn 3d": 67, "Ti 3d": 14, "the rest": 19}, "states_at_the_fermi_level_per_eV_per_atom_of_its_element": {"Ti 3d": 0.78, "Mn 3d": 0.32}}, "ground_state": {"method": "r²SCAN", "program": "our DFT code", "energy_above_hull_meV_per_atom": 99, "magnetic_order": "ferrimagnetic"}, "notes_on_the_results": {"notes": ["Within 1.5 eV of the Fermi level the density of states, per eV and atom and averaged over about 0.1 eV, is highest (2.29) at +0.65 eV. It stays above half of that from +0.48 to +1.28 eV. Within 1.5 eV of the Fermi level it is lowest (0.34) at +0.15 eV.", "The remaining notes are on the crystal's structure and ground state.", "The crystal's relaxation began in space group I4/mmm with 13 atoms in the primitive cell, and didn't keep that symmetry."]}, "run_times": {"this_property": ["Our DFT code, r²SCAN single point with density of states (26 atoms, 112 k-points, 832-point k-mesh for the density of states, spin-polarised): 7.8 min on 16 vCPUs (AMD EPYC)."]}}